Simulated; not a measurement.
{"formula": "SnP3O9", "space_group": "P312", "property": "Bader charges", "method": {"name": "r²SCAN, with Bader's analysis of the density", "program": "our DFT code", "known_error": "In our tests on over 100 crystals, our DFT code's and VASP's mean charges of an element differed by 0.01 e in the median, and by about 0.3 e at most, in perchlorates, where our DFT code's match a calculation with all the electrons."}, "notes": ["Sites are numbered by element in the order of the structure's list, and are given only where an element's atoms differ by 0.05 e or more.", "A Bader charge is not an oxidation state: in a salt it's usually smaller, and in an alloy it also counts how the atoms share the space.", "Our own script averages the atoms' charges, and gives any maximum of the density on a bond between two like atoms of a non-metal or metalloid to those atoms.", "The values leave out spin–orbit coupling.", "The remaining notes are on the crystal's structure and ground state.", "The gap in r²SCAN is typically 20 to 30% too narrow, by our tests."], "caution": "The crystal's structure or ground state is in some doubt; see the notes after the results.", "structure": {"cell": {"a": 6.854, "c": 10.44}, "sites": [["Sn", "1a", 0, 0, 0], ["Sn", "1b", 0, 0, 0.5], ["P", "6l", 0.1238, 0.3957, 0.2786], ["O", "6l", 0.0542, 0.3056, 0.1485], ["O", "6l", 0.102, 0.4881, 0.6963], ["O", "6l", 0.2443, 0.0014, 0.39]], "relaxed_in": "r²SCAN", "starting_structure": "a calculated one from the Materials Project"}, "values": {"mean_charges_e": {"Sn": 2.25, "P": 3.88, "O": -1.54}, "charges_of_unlike_sites_e": {"Sn1": 1.7, "Sn2": 2.8, "O1": -1.53, "O2": -1.6, "O3": -1.5}, "mean_basin_volumes_Å3": {"Sn": 15.2, "P": 2.9, "O": 17.2}}, "ground_state": {"method": "r²SCAN", "program": "our DFT code", "energy_above_hull_meV_per_atom": 34, "magnetic_order": "none"}, "notes_on_the_results": {"notes": ["The basins leave out 16% of the cell, where the density is under 0.001 electrons per bohr³.", "The remaining notes are on the crystal's structure and ground state.", "Learned potentials relaxed some other structures of this formula and put them higher, and DFT didn't calculate them, so one may still be lower."]}, "run_times": {"this_property": ["Our DFT code, r²SCAN single point with Bader charges (26 atoms, 144 k-points): 20 s on 16 vCPUs (AMD EPYC)."]}}